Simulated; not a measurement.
{"formula": "ScSiSe3", "space_group": "R-3", "property": "Seebeck coefficient against doping and temperature", "of": {"carriers": "holes"}, "method": {"name": "Boltzmann equation at a constant relaxation time, on r²SCAN's bands with spin–orbit coupling and without rVV10", "program": "The DFT code and BoltzTraP2 26.3.1"}, "notes": ["BoltzTraP2 interpolated the bands from 214 k-points that symmetry leaves distinct, and misses further points near the edges by about 1 meV.", "Each mass is that of one parabolic band with as many holes and the same conductivity or Seebeck coefficient.", "The values without an axis are for grains of all orientations side by side.", "While one sign of carrier conducts, the coefficient depends on how the relaxation time changes with energy, and not on its length. The second set of values has scattering in proportion to the density of states, which in doped crystals missed measurements by more, nearly always falling short, and sometimes had the wrong sign.", "Doping only moves the Fermi level in the static crystal's bands, which is crude at 10²¹ per cm³. Phonon drag and polarons are left out, and whether the crystal can be so doped or so heated isn't calculated.", "The remaining notes are on the crystal's structure and ground state.", "The gap in r²SCAN+rVV10 is typically 20 to 30% too narrow, by our tests."], "caution": "Some of these results are doubtful; see the notes after them.", "structure": {"cell": {"a": 6.492, "c": 19.977}, "sites": [["Sc", "6c", 0, 0, 0.1664], ["Si", "6c", 0, 0, 0.4437], ["Se", "18f", -0.0004, 0.34, 0.5857]], "relaxed_in": "r²SCAN+rVV10", "starting_structure": "a guess, made by putting other elements into another crystal's structure, and relaxing or resizing it with learned potentials"}, "values": {"net_doping_per_cm3": [1e+18, 1e+19, 1e+20, 1e+21], "seebeck_coefficient_microvolt_per_K": {"300 K": [702, 503, 307, 128], "600 K": [766, 568, 370, 172], "900 K": [750, 595, 397, 197]}, "seebeck_coefficient_with_scattering_by_density_of_states_microvolt_per_K": {"300 K": [641, 443, 248, 80], "600 K": [736, 538, 341, 158], "900 K": [678, 590, 393, 202]}, "seebeck_coefficient_by_axis_microvolt_per_K": {"a": {"300 K": [714, 516, 320, 138], "600 K": [776, 578, 380, 181], "900 K": [737, 602, 404, 204]}, "c": {"300 K": [683, 485, 289, 110], "600 K": [748, 550, 352, 155], "900 K": [779, 581, 383, 184]}}, "conductivity_over_relaxation_time_1e18_per_ohm_m_s": {"300 K": [0.013, 0.13, 1.3, 12], "600 K": [0.01, 0.1, 1.0, 9.1], "900 K": [0.0082, 0.08, 0.79, 7.3]}, "conductivity_over_relaxation_time_by_axis_1e18_per_ohm_m_s": {"a": {"300 K": [0.012, 0.12, 1.2, 11], "600 K": [0.0099, 0.098, 0.98, 9.1], "900 K": [0.0084, 0.081, 0.8, 7.5]}, "c": {"300 K": [0.017, 0.17, 1.6, 13], "600 K": [0.011, 0.11, 1.0, 9.0], "900 K": [0.0079, 0.078, 0.77, 6.8]}}, "undoped_seebeck_coefficient_microvolt_per_K": {"900 K": -440}, "undoped_seebeck_coefficient_with_scattering_by_density_of_states_microvolt_per_K": {"900 K": -714}, "undoped_seebeck_coefficient_by_axis_microvolt_per_K": {"a": {"900 K": -571}, "c": {"900 K": 957}}, "undoped_conductivity_over_relaxation_time_1e18_per_ohm_m_s": {"900 K": 0.0028}, "undoped_conductivity_over_relaxation_time_by_axis_1e18_per_ohm_m_s": {"a": {"900 K": 0.0038}, "c": {"900 K": 0.00071}}, "undoped_carriers_of_each_sign_per_cm3": {"900 K": 9e+16}, "fermi_level_below_the_valence_band_top_eV": {"300 K": [-0.15, -0.09, -0.03, 0.05], "600 K": [-0.36, -0.24, -0.12, 0.02], "900 K": [-0.58, -0.4, -0.22, -0.03]}, "conductivity_mass_in_electron_masses": {"300 K": [2.1, 2.1, 2.1, 2.4], "600 K": [2.8, 2.8, 2.8, 3.1], "900 K": [3.5, 3.5, 3.6, 3.9]}, "seebeck_mass_in_electron_masses": {"300 K": [5.0, 5.0, 5.0, 4.9], "600 K": [4.1, 4.1, 4.1, 3.8], "900 K": [3.4, 3.4, 3.4, 3.1]}, "highest_power_factor_over_relaxation_time_1e10_W_per_m_K2_s": {"300 K": 20, "600 K": 27, "900 K": 28}, "doping_at_that_power_factor_per_cm3": {"300 K": 6e+20, "600 K": 8e+20, "900 K": 1e+21}, "seebeck_coefficient_at_that_power_factor_microvolt_per_K": {"300 K": 161, "600 K": 189, "900 K": 197}, "gap_of_these_bands_eV": 1.47}, "ground_state": {"method": "r²SCAN+rVV10", "program": "dft", "energy_above_hull_meV_per_atom": 0, "magnetic_order": "none"}, "notes_on_the_results": {"notes": ["The undoped crystal's own electrons and holes change the coefficient by 10 μV/K or more up to 10¹⁸ per cm³ at 900 K, and the second set's often at heavier doping and lower temperature too. Those values hang on the gap, and on giving electrons and holes the same relaxation time. r²SCAN usually makes a gap too narrow. HSE06 gives these bands a gap of 2.02 eV.", "The bands have a gap of 1.47 eV, against a gap of 1.48 eV without spin–orbit coupling.", "Within 0.3 eV of their top, the valence bands have maxima at the zone-boundary point k = (0, 0.5, 1) (3 valleys), at Γ (one valley, 0.03 eV lower) and at Γ (one valley, 0.07 eV lower). Here k is in the reciprocal axes of the conventional cell. Valleys with a barrier of under 15 meV between them count as one.", "The undoped values hang on the gap, and the coefficient above all on the assumption that electrons and holes have the same relaxation time. At 900 K they hold only for a perfect crystal, since a real one's defects can outnumber so few carriers. At 300 and 600 K the gap is too wide for the sums to give them.", "The highest power factor is sought among the dopings of 10¹⁷ to 10²¹ per cm³ that give the coefficient the carriers' own sign, and leave the Fermi level within 0.5 eV of the gap. At 900 K it is still rising at one of those limits."], "on_the_method": {"known_error": "In our only tests with gaps over 1 eV in r²SCAN, on three oxides and TiCoSb, whose gaps reach 2.2 eV, it fell short of all 14 measured coefficients, typically by a third."}}, "run_times": {"this_property": ["r²SCAN single point, 2 runs (10 atoms): 7 s (50 k-points) and 13 s (196 k-points) on 4 vCPUs (AMD EPYC).", "r²SCAN single point with band energies, 3 runs (10 atoms, 50 k-points): from 10 s (bands at 15 k-points) to 16 s (bands at 65 k-points) on 4 vCPUs (AMD EPYC), summing to 41 s.", "r²SCAN+SOC single point with band energies, 3 runs (10 atoms, 50 k-points): from 12 s (bands at 13 k-points) to 41 s (bands at 206 k-points) on 16 vCPUs (AMD EPYC), summing to 67 s.", "BoltzTraP2, band interpolation and Boltzmann transport (10 atoms, 9 bands, 214 irreducible k-points): 6 s on 4 vCPUs (AMD EPYC).", "BoltzTraP2, band interpolation and search for valleys (10 atoms, 9 bands, 214 irreducible k-points): 3 s on 4 vCPUs (AMD EPYC).", "Together these used 23 vCPU-minutes."]}}